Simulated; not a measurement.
{"formula": "Ti8FeGa2", "space_group": "Immm", "property": "relaxed structure and formation energy", "method": {"name": "r²SCAN", "program": "dft", "known_error": "On magnetic metals in our tests, it missed measured formation enthalpies by 0.08 eV per atom and volumes by 2% on average. Its competing phases and elements may have used any of our builds. Put on one zero, their energies agreed within 0.13 meV per atom in nine of ten, but about one magnetic run in fifty ended in another state."}, "notes": ["A learned potential took the relaxation's first steps, and DFT finished it. No distortion of lower symmetry was looked for, except any that an order of spins or orbitals brings, so the crystal may be unstable against one.", "The hull is built from a list of measured and predicted phases of these elements, in the same method. Most of those were relaxed by a learned potential and then loosely by DFT, which in a few left the potential's cell as it was.", "In our tests the cohesive energies of 22 transition metals missed by 0.4 eV per atom on average, and a compound carries its elements' errors in proportion.", "The states at the Fermi level are averaged over about 0.1 eV.", "A label such as Ti1 counts that element's sites, in the structure's order.", "The formation energy is relative to ω-Ti (lower in r²SCAN than its usual form), ferromagnetic bcc Fe and α-Ga.", "Our list of phases has no other structure of this formula, so none was compared.", "r²SCAN puts the magnetic metals Cr, Fe and Co too low in energy beside many of their compounds, so one that has been made can seem unstable, most of all where that element is among its competing phases. In our tests, the formation energies of CoSb, Co₂P, Zr₂Co, HfCo₂, FeGe, FeSi and Cr₃Si lay about 0.1 to 0.2 eV per atom above measured ones, but those of Pt's alloys with Cr or Fe (CrPt₃, FePt, FePt₃ and Fe₃Pt) lay about as far below.", "r²SCAN can give a metal moments that are too large, or that the real one lacks, and can choose the wrong order."], "structure": {"cell": {"a": 4.534, "b": 5.996, "c": 12.987}, "sites": [["Ti", "4g", 0, 0.2619, 0], ["Ti", "4i", 0, 0, 0.1775], ["Ti", "8l", 0, 0.2336, 0.369], ["Fe", "2b", 0, 0.5, 0.5], ["Ga", "4j", 0.5, 0, 0.3124]], "relaxed_in": "r²SCAN", "before_relaxation": {"source": "a calculated one from the Alexandria database", "space_group": "Immm", "cell": {"a": 4.534, "b": 5.996, "c": 13.005}, "sites": [["Ti", "4g", 0, 0.2603, 0], ["Ti", "4i", 0, 0, 0.1788], ["Ti", "8l", 0, 0.2335, 0.3679], ["Fe", "2b", 0, 0.5, 0.5], ["Ga", "4j", 0.5, 0, 0.3121]]}}, "values": {"formation_energy_eV_per_atom": -0.237, "energy_above_hull_meV_per_atom": 56, "cohesive_energy_eV_per_atom": 4.58, "band_gap_eV": 0.0, "states_at_fermi_level_per_eV_per_atom": 0.61, "unenhanced_sommerfeld_coefficient_mJ_per_K2_per_mol_of_atoms": 1.45, "density_g_per_cm3": 5.44, "volume_Å3_per_atom": 16.05, "magnetic_order": "antiferromagnetic", "kind_of_order_is_decided_in_this_method": true, "net_moment_μB_per_formula_unit": 0.0, "dimensions_of_bonding": 3, "is_polar": false, "nearest_neighbours_Å": {"Ti–Fe": 2.33, "Ti–Ga": 2.76, "Ti–Ti": 2.79}, "neighbours": {"Ti1": "2 Fe at 2.76 Å, 8 Ti at 2.79 to 3.14 Å and 2 Ga at 2.82 Å", "Ti2": "8 Ti (2 at 2.79, 4 at 2.84 and 2 at 2.86 Å) and 4 Ga (2 at 2.87 and 2 at 3.00 Å)", "Ti3": "1 Fe at 2.33 Å, 3 Ga (2 at 2.76 and 1 at 2.85 Å) and 8 Ti at 2.80 to 3.40 Å", "Fe": "8 Ti (4 at 2.33 and 4 at 2.76 Å) [distorted cube]", "Ga": "12 Ti at 2.76 to 3.00 Å [anticuboctahedron]"}, "lowest_mixture_of_other_formulas": [{"formula": "Ti3Ga", "space_group": "P6_3/mmc", "share_of_atoms": 0.727, "formation_energy_eV_per_atom": -0.346, "structure_is_from": "the Materials Project"}, {"formula": "TiFe", "space_group": "Pm-3m", "share_of_atoms": 0.182, "formation_energy_eV_per_atom": -0.228, "structure_is_from": "the Materials Project"}, {"formula": "Ti", "share_of_atoms": 0.091}], "energy_above_that_mixture_meV_per_atom": 56}, "run_times": {"relaxation_and_ground_state": ["The learned potential PET-OMat, first guess at the structure, which DFT may not use (11 atoms): 8 s on 4 vCPUs (AMD EPYC).", "r²SCAN single point (11 atoms, 48 k-points, spin-polarised): 40 s on 4 vCPUs (AMD EPYC).", "r²SCAN single point, 3 runs (spin-polarised, light settings): from 2.6 min (11 atoms, 240 k-points) to 3.7 min (22 atoms, 200 k-points) on 16 vCPUs, summing to 9.6 min.", "r²SCAN relaxation, 4 runs (spin-polarised): from 17 s (11 atoms, 192 k-points, 7 steps) to 27 s (22 atoms, 120 k-points, 5 steps) on 16 vCPUs (AMD EPYC), summing to 86 s.", "r²SCAN single point, 9 runs (11 atoms, 243 k-points, light settings): from 21 s to 94 s (spin-polarised) on 4 vCPUs, summing to 8.0 min.", "r²SCAN single point, 21 runs (spin-polarised): from 10 s (11 atoms, 240 k-points, light settings) to 3.2 min (22 atoms, 216 k-points, light settings) on 16 vCPUs, summing to 20 min.", "r²SCAN single point with band energies (22 atoms, 252 k-points, bands at 147 k-points, spin-polarised): 64 s on 16 vCPUs (AMD EPYC).", "Together these used 9.1 vCPU-hours."]}}